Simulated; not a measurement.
{"formula": "CsIn5S8", "space_group": "C2/m", "property": "relaxed structure and formation energy", "method": {"name": "r²SCAN", "program": "dft", "known_error": "On compounds other than oxides and halides in our tests, it missed measured formation enthalpies by 0.06 eV per atom and volumes by 1.6% on average. Its competing phases and elements may have used any of our builds. Put on one zero, their energies agreed within 0.13 meV per atom in nine of ten, but about one magnetic run in fifty ended in another state."}, "notes": ["A learned potential took the relaxation's first steps, and DFT finished it. No distortion of lower symmetry was looked for, except any that an order of spins or orbitals brings, so the crystal may be unstable against one.", "The hull is built from a list of measured and predicted phases of these elements, in the same method. Most of those were relaxed by a learned potential and then loosely by DFT, which in a few left the potential's cell as it was.", "A label such as In1 counts that element's sites, in the structure's order.", "The formation energy is relative to bcc Cs, tetragonal In and orthorhombic S₈.", "Our list of phases has no other structure of this formula, so none was compared.", "The gap in r²SCAN is typically 20 to 30% too narrow, by our tests."], "structure": {"cell": {"a": 19.189, "b": 3.889, "c": 9.392, "beta": 102.54}, "sites": [["Cs", "2a", 0, 0, 0], ["In", "2d", 0, 0.5, 0.5], ["In", "4i", 0.151, 0, 0.4343], ["In", "4i", 0.2097, 0, 0.84], ["S", "4i", 0.0819, 0, 0.6376], ["S", "4i", 0.2642, 0, 0.3472], ["S", "4i", 0.3331, 0, 0.0174], ["S", "4i", 0.4215, 0, 0.6942]], "relaxed_in": "r²SCAN", "before_relaxation": {"source": "a calculated one from the Materials Project", "space_group": "C2/m", "cell": {"a": 19.197, "b": 3.892, "c": 9.371, "beta": 102.14}, "sites": [["Cs", "2a", 0, 0, 0], ["In", "2d", 0, 0.5, 0.5], ["In", "4i", 0.1509, 0, 0.4337], ["In", "4i", 0.2096, 0, 0.8401], ["S", "4i", 0.0815, 0, 0.6377], ["S", "4i", 0.2645, 0, 0.3476], ["S", "4i", 0.333, 0, 0.0162], ["S", "4i", 0.4211, 0, 0.6945]]}}, "values": {"formation_energy_eV_per_atom": -0.898, "energy_above_hull_meV_per_atom": 1, "cohesive_energy_eV_per_atom": 3.49, "band_gap_eV": 1.91, "gap_is_direct": false, "least_direct_gap_eV": 1.98, "density_g_per_cm3": 4.68, "volume_Å3_per_atom": 24.44, "magnetic_order": "none", "dimensions_of_bonding": 3, "is_polar": false, "nearest_neighbours_Å": {"In–S": 2.48, "Cs–S": 3.52}, "neighbours": {"Cs": "10 S (4 at 3.52, 4 at 3.78 and 2 at 4.05 Å) and 2 Cs at 3.89 Å", "In1": "6 S (2 at 2.60 and 4 at 2.65 Å) [InS₆ octahedron, angles 86 to 94°]", "In2": "6 S (4 at 2.48 to 2.55 and 2 at 3.03 Å)", "In3": "6 S at 2.58 to 2.76 Å [InS₆ octahedron, angles 79 to 98°]", "S1": "4 In (1 at 2.55, 2 at 2.65 and 1 at 2.76 Å) and 1 Cs at 4.05 Å", "S2": "5 In (1 at 2.48, 2 at 2.74 and 2 at 3.03 Å)", "S3": "3 In (1 at 2.58 and 2 at 2.59 Å) and 2 Cs at 3.78 Å", "S4": "3 In (2 at 2.54 and 1 at 2.60 Å) and 2 Cs at 3.52 Å"}, "shortest_distances_of_other_pairs_Å": {"In–In": 3.63}, "lowest_mixture_of_other_formulas": [{"formula": "CsIn3S5", "space_group": "P2/m", "share_of_atoms": 0.643, "formation_energy_eV_per_atom": -0.972, "structure_is_by_analogy": true}, {"formula": "In2S3", "space_group": "I4_1/amd", "share_of_atoms": 0.357, "formation_energy_eV_per_atom": -0.767, "structure_is_from": "the Materials Project"}], "energy_above_that_mixture_meV_per_atom": 1}, "notes_on_the_results": {"notes": ["Through its 6 S, In1 shares edges with 6 In, and corners with 4 In (In–S–In 133°). Through its 6 S, In2 shares a face with 1 In, edges with 6 In, and corners with 4 In (In–S–In 120 to 138°). Through its 6 S, In3 shares a face with 1 In, edges with 4 In, and corners with 6 In (In–S–In 120 to 138°). That count leaves out Cs.", "The relaxed crystal is itself among the listed phases, one from the Materials Project, and the Materials Project or the COD lists a sample in its space group.", "No moments survive from a start with parallel spins.", "The band gap is indirect, from a point near k = (0.94, 0.27, −0.02) to Γ. The least direct gap lies at Γ. Here k is in the reciprocal axes of the conventional cell."]}, "run_times": {"relaxation_and_ground_state": ["r²SCAN single point (14 atoms, 24 k-points, spin-polarised): 14 s on 4 vCPUs (AMD EPYC).", "r²SCAN single point (14 atoms, 120 k-points): 10 s on 16 vCPUs (AMD EPYC).", "r²SCAN relaxation (14 atoms, 24 k-points, 7 steps): 16 s on 4 vCPUs (AMD EPYC).", "r²SCAN single point with band energies (14 atoms, 24 k-points, bands at 61 k-points): 9 s on 16 vCPUs (AMD EPYC).", "r²SCAN single point with band energies, 2 runs (14 atoms, 24 k-points): 9 s (bands at 15 k-points) and 10 s (bands at 20 k-points) on 4 vCPUs (AMD EPYC).", "Together these used 8.3 vCPU-minutes."]}}